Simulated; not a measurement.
{"formula": "HoAl3(BO3)4", "space_group": "R32", "property": "Seebeck coefficient against doping and temperature", "of": {"carriers": "holes"}, "method": {"name": "Boltzmann equation at a constant relaxation time, on r²SCAN's bands with spin–orbit coupling", "program": "VASP 6.6.1 and BoltzTraP2 26.3.1", "known_error": "In our only tests with gaps over 1 eV in r²SCAN, on three oxides and TiCoSb, whose gaps reach 2.2 eV, it fell short of all 14 measured coefficients, typically by a third."}, "notes": ["The bands are VASP's, with its own PAW files, since our DFT code can't give spin–orbit coupling with the PAW files that we made to hold 4f in the core. So their gap without the coupling can differ from the ground state's.", "BoltzTraP2 interpolated the bands from 85 k-points that symmetry leaves distinct, and misses further points near the edges by about 1 meV.", "Each mass is that of one parabolic band with as many holes and the same conductivity or Seebeck coefficient.", "The values without an axis are for grains of all orientations side by side.", "While one sign of carrier conducts, the coefficient depends on how the relaxation time changes with energy, and not on its length. The second set of values has scattering in proportion to the density of states, which in doped crystals missed measurements by more, nearly always falling short, and sometimes had the wrong sign.", "Doping only moves the Fermi level in the static crystal's bands, which is crude at 10²¹ per cm³. Phonon drag and polarons are left out, and whether the crystal can be so doped or so heated isn't calculated.", "The remaining notes are on the crystal's structure and ground state.", "Ho is calculated as trivalent, with its 4f electrons held in the core, so their moment and levels are left out. Its PAW file is pslibrary's, regenerated with an added f projector that was set by agreement with VASP.", "The gap in r²SCAN is usually too narrow, but the 4f levels that are left out, above all Pr's and Tb's, can really lie inside a wide gap, and make the real one narrower still."], "caution": "Some of these results are doubtful; see the notes after them.", "values": {"net_doping_per_cm3": [1e+18, 1e+19, 1e+20, 1e+21], "seebeck_coefficient_microvolt_per_K": {"300 K": [808, 610, 411, 210], "600 K": [900, 703, 505, 311], "900 K": [963, 765, 567, 371]}, "seebeck_coefficient_with_scattering_by_density_of_states_microvolt_per_K": {"300 K": [952, 755, 558, 370], "600 K": [990, 792, 593, 391], "900 K": [969, 771, 572, 369]}, "seebeck_coefficient_by_axis_microvolt_per_K": {"a": {"300 K": [808, 610, 412, 210], "600 K": [901, 703, 505, 311], "900 K": [959, 761, 563, 366]}, "c": {"300 K": [804, 606, 407, 205], "600 K": [895, 699, 501, 307], "900 K": [991, 794, 596, 402]}}, "conductivity_over_relaxation_time_1e18_per_ohm_m_s": {"300 K": [0.0007, 0.007, 0.069, 0.63], "600 K": [0.00052, 0.0052, 0.052, 0.5], "900 K": [0.00063, 0.0063, 0.063, 0.64]}, "conductivity_over_relaxation_time_by_axis_1e18_per_ohm_m_s": {"a": {"300 K": [0.00091, 0.0091, 0.09, 0.82], "600 K": [0.00068, 0.0068, 0.068, 0.66], "900 K": [0.00082, 0.0082, 0.082, 0.83]}, "c": {"300 K": [0.00028, 0.0028, 0.027, 0.25], "600 K": [0.00019, 0.0019, 0.019, 0.19], "900 K": [0.00025, 0.0025, 0.025, 0.25]}}, "fermi_level_below_the_valence_band_top_eV": {"300 K": [-0.21, -0.15, -0.09, -0.03], "600 K": [-0.45, -0.33, -0.21, -0.09], "900 K": [-0.69, -0.51, -0.34, -0.15]}, "conductivity_mass_in_electron_masses": {"300 K": [40, 40, 41, 44], "600 K": [55, 55, 55, 56], "900 K": [45, 45, 45, 44]}, "seebeck_mass_in_electron_masses": {"300 K": [11, 11, 11, 10], "600 K": [12, 12, 12, 12], "900 K": [13, 13, 13, 13]}, "highest_power_factor_over_relaxation_time_1e10_W_per_m_K2_s": {"300 K": 2.8, "600 K": 4.8, "900 K": 8.8}, "doping_at_that_power_factor_per_cm3": {"300 K": 1e+21, "600 K": 1e+21, "900 K": 1e+21}, "seebeck_coefficient_at_that_power_factor_microvolt_per_K": {"300 K": 210, "600 K": 311, "900 K": 371}, "gap_of_these_bands_eV": 6.31}, "structure": {"cell": {"a": 9.276, "c": 7.208}, "sites": [["Ho", "3a", 0, 0, 0], ["Al", "9d", 0.5556, 0, 0], ["B", "3b", 0, 0, 0.5], ["B", "9e", 0.4433, 0, 0.5], ["O", "9e", 0.5916, 0, 0.5], ["O", "9e", 0.8512, 0, 0.5], ["O", "18f", 0.033, 0.2164, 0.1872]], "relaxed_in": "r²SCAN", "starting_structure": "a measured one from the Crystallography Open Database"}, "ground_state": {"method": "r²SCAN", "program": "our DFT code", "energy_above_hull_meV_per_atom": 0, "magnetic_order_without_4f_moments": "none"}, "notes_on_the_results": {"notes": ["The holes are so heavy that they may hop rather than move in bands, which the calculation assumes.", "The bands have a gap of 6.31 eV, against a gap of 6.33 eV without spin–orbit coupling. The 4f electrons of Ho are held in the core. That leaves out their moments, which would scatter the carriers, and their levels, which may lie in the gap and trap them.", "Within 0.3 eV of their top, the valence bands have maxima at the zone-boundary point k = (0.5, 0.5, 0) (one valley), at a point near k = (0, 0, 0.29) (2 valleys, 0.08 eV lower) and at Γ (one valley, 0.12 eV lower). Here k is in the reciprocal axes of the conventional cell. Valleys with a barrier of under 15 meV between them count as one.", "The highest power factor is sought among the dopings of 10¹⁷ to 10²¹ per cm³ that give the coefficient the carriers' own sign, and leave the Fermi level within 0.5 eV of the gap. At 300, 600 and 900 K it is still rising at one of those limits."]}, "run_times": {"this_property": ["VASP, r²SCAN single point, 2 runs (20 atoms): 53 s (3×3×3 k-mesh, light settings) and 3.0 min (5×5×5 k-mesh) on 4 vCPUs.", "VASP, r²SCAN single point with band energies (20 atoms, 4×4×4 k-mesh, bands at 122 k-points): 10 min on 4 vCPUs (AMD EPYC).", "VASP, r²SCAN+SOC single point with band energies, 2 runs (20 atoms, 4×4×4 k-mesh): 13 min (bands at 34 k-points) and 17 min (bands at 91 k-points) on 16 vCPUs (Intel Xeon).", "BoltzTraP2, band interpolation and Boltzmann transport (20 atoms, 26 bands, 85 irreducible k-points): 8 s on 4 vCPUs (AMD EPYC).", "BoltzTraP2, band interpolation and search for valleys (20 atoms, 26 bands, 85 irreducible k-points): 2 s on 4 vCPUs (AMD EPYC).", "Together these used 8.9 vCPU-hours."]}}